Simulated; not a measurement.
{"formula": "NaScAs2O7", "space_group": "C2", "property": "Raman spectrum", "method": {"name": "harmonic modes at Γ, from force constants, Born charges and Raman tensors by perturbation theory in r²SCAN, with Placzek's formula for a powder's areas at 532 nm and 300 K, off resonance", "program": "The DFT code, with our own scripts for the modes, their symmetries and their areas", "known_error": "In our tests on 40 insulators, half of 110 measured Raman lines were met within 1.4%, and nine in ten within 7%; the line of largest area was the one that is measured strongest in 8 of 10 crystals (whose spectra we took from memory), and no efficiency was set against a measured one."}, "notes": ["Strongest means of largest area. Widths aren't calculated, and a narrow line may stand taller.", "Only a few kinds of bond are examined in naming a mode's motion, so it may also stretch others.", "The remaining notes are on the crystal's structure and ground state.", "The gap in r²SCAN is typically 20 to 30% too narrow, by our tests."], "caution": "Some of these results are doubtful; see the notes after them.", "values": {"lines_allowed_by_symmetry": 30, "strongest_line_cm-1": 918, "strongest_line_percent_of_area": 21, "strongest_line_efficiency_1e-9_per_cm_per_sr": 86, "total_efficiency_1e-9_per_cm_per_sr": 410, "lines": [{"frequency_cm-1": 26, "symmetry": "B", "area_percent_of_strongest": null, "kinetic_energy_and_motion": "Na 80%, O 16%"}, {"frequency_cm-1": 110, "symmetry": "A", "area_percent_of_strongest": 14, "kinetic_energy_and_motion": "O 80%, As 18%; bends As₂O₇ groups"}, {"frequency_cm-1": 111, "symmetry": "B", "area_percent_of_strongest": 6, "kinetic_energy_and_motion": "O 57%, As 27%"}, {"frequency_cm-1": 148, "symmetry": "A", "area_percent_of_strongest": 5, "kinetic_energy_and_motion": "O 56%, As 30%"}, {"frequency_cm-1": 151, "symmetry": "B", "area_percent_of_strongest": 4, "kinetic_energy_and_motion": "O 77%, As 17%"}, {"frequency_cm-1": 188, "symmetry": "B", "area_percent_of_strongest": 3, "kinetic_energy_and_motion": "O 55%, Na 32%"}, {"frequency_cm-1": 198, "symmetry": "A", "area_percent_of_strongest": 6, "kinetic_energy_and_motion": "O 56%, As 24%, Sc 20%; bends As₂O₇ groups"}, {"frequency_cm-1": 218, "symmetry": "B", "area_percent_of_strongest": 5, "kinetic_energy_and_motion": "O 46%, Sc 25%, Na 16%"}, {"frequency_cm-1": 253, "symmetry": "A", "area_percent_of_strongest": 7, "kinetic_energy_and_motion": "Na 58%, O 28%"}, {"frequency_cm-1": 259, "symmetry": "B", "area_percent_of_strongest": 2, "kinetic_energy_and_motion": "O 52%, Sc 21%; bends As₂O₇ groups"}, {"frequency_cm-1": 277, "symmetry": "B", "area_percent_of_strongest": 5, "kinetic_energy_and_motion": "O 60%, Sc 21%, As 17%; bends As₂O₇ groups"}, {"frequency_cm-1": 299, "symmetry": "A", "area_percent_of_strongest": 6, "kinetic_energy_and_motion": "O 73%, Na 17%; bends As₂O₇ groups"}, {"frequency_cm-1": 313, "symmetry": "B", "area_percent_of_strongest": 4, "kinetic_energy_and_motion": "O 81%, Sc 17%; bends As₂O₇ groups"}, {"frequency_cm-1": 320, "symmetry": "A", "area_percent_of_strongest": 3, "kinetic_energy_and_motion": "Sc 48%, O 46%; stretches Sc–O"}, {"frequency_cm-1": 323, "symmetry": "B", "area_percent_of_strongest": "<1", "kinetic_energy_and_motion": "O 33%, Na 25%, Sc 24%"}, {"frequency_cm-1": 354, "symmetry": "A", "area_percent_of_strongest": 12, "kinetic_energy_and_motion": "O 68%, As 28%; bends As₂O₇ groups"}, {"frequency_cm-1": 370, "symmetry": "B", "area_percent_of_strongest": 6, "kinetic_energy_and_motion": "O 49%, Sc 28%, As 22%; stretches Sc–O"}, {"frequency_cm-1": 382, "symmetry": "A", "area_percent_of_strongest": 19, "kinetic_energy_and_motion": "O 56%, As 36%; bends As₂O₇ groups"}, {"frequency_cm-1": 396, "symmetry": "B", "area_percent_of_strongest": 14, "kinetic_energy_and_motion": "O 81%; bends As₂O₇ groups"}, {"frequency_cm-1": 414, "symmetry": "A", "area_percent_of_strongest": 42, "kinetic_energy_and_motion": "O 79%; bends As₂O₇ groups"}, {"frequency_cm-1": 444, "symmetry": "A", "area_percent_of_strongest": 18, "kinetic_energy_and_motion": "O 92%; bends As₂O₇ groups"}, {"frequency_cm-1": 469, "symmetry": "B", "area_percent_of_strongest": 6, "kinetic_energy_and_motion": "O 74%; bends As₂O₇ groups"}, {"frequency_cm-1": 520, "symmetry": "A", "area_percent_of_strongest": 34, "kinetic_energy_and_motion": "O 72%, As 28%; stretches As–O symmetrically"}, {"frequency_cm-1": 779, "symmetry": "B", "area_percent_of_strongest": 13, "kinetic_energy_and_motion": "O 91%; stretches As–O"}, {"frequency_cm-1": 846, "symmetry": "A", "area_percent_of_strongest": 26, "kinetic_energy_and_motion": "O 82%, As 18%; stretches As–O antisymmetrically"}, {"frequency_cm-1": 851, "symmetry": "B", "area_percent_of_strongest": 16, "kinetic_energy_and_motion": "O 79%, As 21%; stretches As–O antisymmetrically"}, {"frequency_cm-1": 865, "symmetry": "B", "area_percent_of_strongest": 55, "kinetic_energy_and_motion": "O 81%, As 18%; stretches As–O antisymmetrically"}, {"frequency_cm-1": 869, "symmetry": "A", "area_percent_of_strongest": 29, "kinetic_energy_and_motion": "O 81%, As 19%; stretches As–O antisymmetrically"}, {"frequency_cm-1": 902, "symmetry": "B", "area_percent_of_strongest": 20, "kinetic_energy_and_motion": "O 99%; stretches As–O"}, {"frequency_cm-1": 918, "symmetry": "A", "area_percent_of_strongest": 100, "kinetic_energy_and_motion": "O 96%; stretches As–O symmetrically"}], "optical_modes_by_where_symmetry_allows_them": {"Raman and infrared": "14A + 16B"}, "mean_electronic_permittivity": 3.13}, "structure": {"cell": {"a": 6.959, "b": 8.74, "c": 4.828, "beta": 101.97}, "sites": [["Na", "2a", 0, 0, 0], ["Sc", "2a", 0, 0.3851, 0], ["As", "4c", 0.2143, 0.7162, 0.414], ["O", "2b", 0, 0.7925, 0.5], ["O", "4c", 0.123, 0.2051, 0.2807], ["O", "4c", 0.1685, 0.5476, 0.2535], ["O", "4c", 0.2384, 0.3531, 0.8039]], "relaxed_in": "r²SCAN", "starting_structure": "a calculated one from the Materials Project"}, "ground_state": {"method": "r²SCAN", "program": "dft", "energy_above_hull_meV_per_atom": 0, "magnetic_order": "none"}, "notes_on_the_results": {"notes": ["Its lines under 50 cm⁻¹ aren't counted among the strongest, in the shares or in the efficiencies. They lie close to the laser's own line, and their areas go nearly as the inverse square of an unsure frequency. As calculated, and in percent of the strongest line above 50 cm⁻¹, the area is 51 at 26 cm⁻¹.", "In the vibration at 918 cm⁻¹, with the largest move of an atom taken as 0.1 Å, the first-order changes of length include −0.01 to +0.11 Å for As–O (1.66 to 1.76 Å long, and changing most at 1.66), −0.09 to −0.05 Å for Sc–O (2.07 to 2.14 Å long, and changing most at 2.07) and −0.03 to −0.02 Å for Na–O (2.27 to 2.30 Å long, and changing most at 2.30).", "For the three strongest lines above 50 cm⁻¹, the sites with at least 15% of the kinetic energy are: O3 (51%), O4 (23%) and O2 (22%) in the A line at 918 cm⁻¹; O3 (42%), O4 (32%) and As (18%) in the B line at 865 cm⁻¹; O2 (26%), O3 (20%) and O1 (20%) in the A line at 414 cm⁻¹. An element's sites are numbered in the structure's order.", "The polar mode at 26 cm⁻¹ is so soft that a small error in the forces would move it far.", "Polar modes are given at their transverse frequencies, with only the Raman area that is scattered within about 15 cm⁻¹ of those. Their longitudinal and oblique waves scatter at other frequencies, up to 974 cm⁻¹, and are left out of the lines, the total and the shares.", "A separate calculation of its harmonic spectrum, by frozen waves, found no imaginary mode at its own wavevectors."]}, "run_times": {"this_property": ["r²SCAN DFPT Γ-point phonons, permittivity and Born charges with their ground state (11 atoms, 75 k-points, further k-points of its own for the field's response): 15 s on 16 vCPUs (AMD EPYC).", "r²SCAN DFPT Raman tensors and χ⁽²⁾ with their ground state (11 atoms, 36 k-points, 80-point k-mesh for the density and further k-points of its own for the field's response): 41 s on 16 vCPUs (AMD EPYC).", "Together these used 15 vCPU-minutes."]}}